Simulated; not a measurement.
{"formula": "YZnAl", "space_group": "C2/m", "property": "relaxed structure and formation energy", "method": {"name": "r²SCAN", "program": "dft", "known_error": "On alloys and other crystals with few anions or none in our tests, it missed measured formation enthalpies by 0.05 eV per atom and volumes by 1.5% on average. Its competing phases and elements may have used any of our builds. Put on one zero, their energies agreed within 0.13 meV per atom in nine of ten, but about one magnetic run in fifty ended in another state."}, "notes": ["A learned potential took the relaxation's first steps, and DFT finished it. No distortion of lower symmetry was looked for, except any that an order of spins or orbitals brings, so the crystal may be unstable against one.", "The hull is built from a list of measured and predicted phases of these elements, in the same method. Most of those were relaxed by a learned potential and then loosely by DFT, which in a few left the potential's cell as it was.", "In our tests the cohesive energies of 22 transition metals missed by 0.4 eV per atom on average, and a compound carries its elements' errors in proportion.", "The states at the Fermi level are averaged over about 0.1 eV.", "The formation energy is relative to hcp Y (ferromagnetic in r²SCAN, unlike the real metal; the moments lower that metal by about 40 meV per Y atom), hcp Zn and fcc Al."], "caution": "Some of these results are doubtful; see the notes after them.", "values": {"formation_energy_eV_per_atom": -0.516, "energy_above_hull_meV_per_atom": 2, "cohesive_energy_eV_per_atom": 3.58, "band_gap_eV": 0.0, "states_at_fermi_level_per_eV_per_atom": 0.45, "unenhanced_sommerfeld_coefficient_mJ_per_K2_per_mol_of_atoms": 1.05, "density_g_per_cm3": 4.91, "volume_Å3_per_atom": 20.43, "magnetic_order": "ferromagnetic", "kind_of_order_is_decided_in_this_method": true, "net_moment_μB_per_formula_unit": 0.3, "dimensions_of_bonding": 3, "is_polar": false, "nearest_neighbours_Å": {"Zn–Al": 2.58, "Y–Zn": 3.04}, "neighbours": {"Y": "6 Zn at 3.04 to 3.23 Å, 6 Al at 3.09 to 3.24 Å and 2 Y at 3.58 and 3.67 Å", "Zn": "3 Al (2 at 2.58 and 1 at 2.96 Å), 1 Zn at 2.59 Å and 6 Y at 3.04 to 3.23 Å", "Al": "3 Zn (2 at 2.58 and 1 at 2.96 Å), 1 Al at 2.63 Å and 6 Y at 3.09 to 3.24 Å"}, "lowest_mixture_of_other_formulas": [{"formula": "Y2Zn3Al", "space_group": "Cm", "share_of_atoms": 0.667, "formation_energy_eV_per_atom": -0.487, "structure_is_by_analogy": true}, {"formula": "YAl2", "space_group": "Fd-3m", "share_of_atoms": 0.333, "formation_energy_eV_per_atom": -0.581, "structure_is_from": "the Materials Project"}], "energy_above_that_mixture_meV_per_atom": 2}, "structure": {"cell": {"a": 10.465, "b": 4.433, "c": 7.186, "beta": 132.65}, "sites": [["Y", "4i", 0.0324, 0, 0.2852], ["Zn", "4i", 0.337, 0, 0.2935], ["Al", "4i", 0.3335, 0, 0.8778]], "relaxed_in": "r²SCAN", "before_relaxation": {"source": "a calculated one from the Alexandria database", "space_group": "C2/m", "cell": {"a": 10.514, "b": 4.468, "c": 7.197, "beta": 132.54}, "sites": [["Y", "4i", 0.0283, 0, 0.2813], ["Zn", "4i", 0.3358, 0, 0.2966], ["Al", "4i", 0.3338, 0, 0.872]]}}, "notes_on_the_results": {"notes": ["Another structure of this formula, one built by analogy with a form of HoRhAl, in space group Pnma, lies 4 meV per atom below the crystal, which counts as a tie, and has nearly the same volume.", "Another structure of this formula, one from the Materials Project in space group P6_3/mmc, lies 6 meV per atom above the crystal.", "The relaxed crystal is itself among the listed phases, one built by analogy with a form of SmZnAl.", "DFT often gives a metal weak moments that the real one lacks, so this one's may not be real."]}, "run_times": {"relaxation_and_ground_state": ["The learned potential PET-MAD, first guess at the structure, which DFT may not use (6 atoms): 12 s on 4 vCPUs (AMD EPYC).", "r²SCAN single point, 8 runs (6 atoms): from 9 s (288 k-points, light settings) to 73 s (288 k-points, spin-polarised, light settings) on 4 vCPUs (Intel Xeon), summing to 3.4 min.", "r²SCAN single point, 5 runs (spin-polarised): from 7 s to 24 s (both of those: 12 atoms, 144 k-points, light settings) on 16 vCPUs (Intel Xeon), summing to 68 s.", "r²SCAN relaxation, 2 runs (6 atoms): 16 s (320 k-points, spin-polarised, 6 steps) and 16 s (768 k-points, 4 steps) on 16 vCPUs (Intel Xeon).", "r²SCAN single point with band energies (6 atoms, 768 k-points, bands at 505 k-points, spin-polarised): 28 s on 16 vCPUs (Intel Xeon).", "Together these used 48 vCPU-minutes."]}}